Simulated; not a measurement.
{"step": "AlH3(N(CH3)3)* → AlH3* + N(CH3)3*", "covered_by": "Me-amd*, 5 in the cell, or 2.5 a nm²", "abbreviations": {"Me-amd": "N,N'-dimethylacetamidinate, C4H9N2"}, "face": "Al₃Sc(111)", "about": "Part of a network of reactions for the thermal atomic layer deposition of Al3Sc on itself. The slab was cut from the crystal at rev-vdW-DF2's lattice (a = 4.094 Å), and is 7.3 Å thick, with its lowest 50% of atoms held and Al and Sc outermost. In rev-vdW-DF2 it had the lowest surface energy of 9 endings of 5 low-index faces that aren't polar, each in its smallest cell, at chemical potentials midway between those of the film's equilibria with its two neighbouring solids. In rev-vdW-DF2's tests of this slab with Cl, CO and an adatom, a finer k-mesh than the energies' moved an energy of adsorption by up to 0.03 eV (2.3%), a wider cell (where the site was the same) by 0.04 eV (2.8%), and more held layers by 0.11 eV (7.6%), where the percentages are of those energies' mean size.", "method": "Plane-wave PAW DFT in our DFT code. rev-vdW-DF2 made the structures and vibrations, from starts that learned potentials proposed, and r²SCAN+rVV10, optB88-vdW and RPBE are single points on those structures. optB88-vdW is close kin to rev-vdW-DF2, so their agreement shows little. RPBE has no dispersion, so it binds large fragments too weakly, to the slab and to each other. A star marks what is adsorbed. Energies are electronic, with no zero-point energy unless they say so. PET-MAD ran with D3 dispersion. The slab is Al84Sc28, with its lowest 56 atoms held, in a cell of 2.03 nm² by 27.5 Å, with a dipole correction. Its k-mesh is 2×2 shifted for structures and 2×2 shifted for energies, which are extrapolated from a Gaussian smearing of 0.2 eV. Each energy had a search for lower electronic states. rev-vdW-DF2's also tested for a magnet, and the other methods have spin only where it found one. In a bond or a structure the slab's atoms are marked (s) and the layer's (l), and z is from the slab's highest atom under the layer alone. Atoms count as bonded within 1.22 times the sum of their covalent radii plus 0.1 Å, and hollows of different stacking aren't told apart. Wavenumbers are with the slab held still, so by the reduced mass the stretch of a bond to one of its atoms is too low, by up to about half where that atom is much the lighter. The layer is held still too, so the stretch of a heavy atom's bond to one of its light atoms can be several times too low. The layer's copies are spectators, and whatever the equation names is added to them. Every structure has that same count, which stay whole on the slab but are arranged anew, and its energy is taken against the layer alone, as its own search arranged it, which needn't be the lowest way. What is added can squeeze the spectators into the rest of a small cell, which can cost more than on a wide face at this coverage. Only a metal atom that is added, bare or in a complex, may bond to spectators, and not if one of its ligands is their like. Any other bond to one counts as another species, and so as another step. Whether such a layer would form, or last at a process's temperature, isn't tested here. Each reactant and product is at its lowest found, in a cell of its own with the whole layer. But AlH3(N(CH3)3)* was sought by landing the free molecule, so a lower form may lie behind a barrier. A path may pass through such a form, and the values still count from the given one.", "the_layer_alone_in_rev-vdW-DF2": {"copies_by_their_bonds": {"N to 1 Al; N to 1 Sc": 2, "C to 1 Al and 1 Sc; N to 1 Al and 1 Sc (×2)": 2, "C to 1 Sc; N to 1 Al and 1 Sc (×2)": 1}}, "search": "The learned potential PET-MAD began 18 scans and 40 guesses with the bonds half made, tried tops in 80 further arrangements of the spectators, and refined the lowest. DFT tried 4 of its lowest paths, and a lower one may exist. Moves between sites, of the spectators too, are taken to be faster than the step.", "known_errors": ["Against 15 barriers of small molecules on Ru, Rh, Ir and NiAl, derived from measurements (three are those of functionals that match molecular beams, one of them RPBE), the mean absolute error was 0.41 eV (46% of the mean size) in rev-vdW-DF2, 0.50 (55%) in r²SCAN+rVV10, 0.35 (39%) in optB88-vdW and 0.16 (18%) in RPBE. On average rev-vdW-DF2 put the 7 from the gas 0.56 eV (77%) too low, the 5 splittings on the surface 0.29 eV (31%) too low and the 3 recombinations 0.28 eV (22%) too high. In rev-vdW-DF2, 29 differences between them of over 0.2 eV (0.87 on average) were 58% off, and 86% had the right sign. So rev-vdW-DF2 missed our pass mark (0.2 eV and 25%, with differences under 50% off and 85% right in sign). RPBE met it. Trends between faces are barely tested. No measured case had a halogen, a precursor or a large ligand, or was on Mo or a silicide.", "In all 26 whole reactions that were checked against tabulated enthalpies (of metal halides, carbonyls and RuO₄), all four methods put the way from the gaseous precursor to the film too far uphill, by a mean 1.6 to 1.9 eV a molecule (47% to 57% of the mean size). Their spread doesn't show this error, and how it's shared among the steps is unknown.", "That check is of clean faces. Among spectators only two values were checked, water's binding among O on Ru and CO's barrier to burning among O on Rh (with 0.44 of a layer, against the measured 0.5), and the mean absolute error was 0.18 eV (20% of the mean size) in rev-vdW-DF2, 0.33 (37%) in r²SCAN+rVV10, 0.18 (21%) in optB88-vdW and 0.27 (30%) in RPBE. These are too few for a pass.", "A lower arrangement may exist. A fragment that is no step's reactant has seldom had such a start.", "Of 161 random states and tops on covered faces, a search twice as long from another seed found one lower by over 0.1 eV for 29 (18%), by 1.12 eV at most, and only a higher one for 25. It found one for 1 of the 2 that had none.", "In 14 random cases with no spin in the narrower cells, VASP's r²SCAN+rVV10 gave the saddles' heights over their two ends within 0.008 eV of this program's on average (1.0% of their mean size), and 0.04 eV at worst."], "outcome": "On the lowest proposed path DFT couldn't converge this step's saddle, so the barrier is only an estimate, which may be too high or too low. The top is no stationary point: DFT relaxed it with its reacting coordinates held where PET-MAD's path was highest, and with springs on any other bond within the adsorbate that was about to part. ", "top_above_the_reactants_eV": {"clean": {"rev-vdW-DF2": 0.65, "r²SCAN+rVV10": 0.76, "optB88-vdW": 0.63, "RPBE": 0.52}}, "top_above_the_free_molecule_eV": {"clean": {"rev-vdW-DF2": -0.85, "r²SCAN+rVV10": -0.86, "optB88-vdW": -0.87, "RPBE": -0.18}}, "entrance": "PET-MAD pressed the molecule through the layer onto the slab and lifted it off in several ways, and DFT relaxed only the highest point of the lowest one or two, with the height of its centre held and springs that keep its bonds from stretching far, which can raise it. A point whose layer then moved by over 0.8 Å is passed over, so the easiest way in may be lower. It lay 5.5 Å from the slab, and at -0.24 eV against the free molecule in rev-vdW-DF2. So no clear barrier over the gas was seen, but the potential may hide one further in. The layer moved by up to 0.5 Å in that relaxation, so a point further in may lie higher.", "in_rev-vdW-DF2": {"apart": {"AlH3(N(CH3)3)*": "Al to 2 Al and 1 Sc; H to 1 Al; H to 1 Sc"}, "at_the_top": {"bonds_to_the_slab_Å": {"Al1–Al(s)": [2.65, 3.01], "Al1–Sc(s)": [2.66], "H15–Al(s)": [1.93], "H15–Sc(s)": [2.1], "H16–Sc(s)": [2.07]}, "own_bonds_Å": {"C2–N6": 1.45, "N6–C7": 1.45, "N6–C11": 1.45, "Al1–H15": 1.88, "Al1–H16": 1.69, "Al1–H17": 1.59}, "bader_charge_e": -0.98, "bader_charges_e": {"Al1": 1.31, "C2": 0.34, "N6": -0.95, "C7": 0.35, "C11": 0.33}, "work_function_eV": {"the_layer_alone": 2.73, "with_it": 2.89}, "to_the_nearest_spectators_Å": ["H14–H(l) 2.48", "H12–H(l) 2.55", "H4–C(l) 2.86"], "structure_Å": "Al1 0.00 0.00 1.82; C2 -1.43 -2.13 4.67; H3 -0.58 -1.71 5.24; H4 -1.04 -2.56 3.74; H5 -1.89 -2.95 5.27; N6 -2.38 -1.07 4.37; C7 -2.86 -0.43 5.58; H8 -3.41 -1.14 6.25; H9 -2.01 -0.01 6.14; H10 -3.54 0.39 5.31; C11 -3.48 -1.57 3.56; H12 -4.18 -0.76 3.33; H13 -3.11 -1.98 2.61; H14 -4.05 -2.38 4.09; H15 -0.66 -1.49 0.88; H16 -1.64 0.39 1.66; H17 0.64 -0.31 3.25; Sc(s) -1.52 -0.03 -0.36; Al(s) 0.75 -1.90 -0.38; Al(s) 1.25 1.02 -0.28; H(l) -5.99 -3.88 4.46; H(l) -4.70 1.45 2.14; C(l) -2.02 -5.03 2.70"}}, "notes": ["Some of the clean face's values are from a cell of another width.", "In RPBE the reactant lies above the free molecule at this structure, so barriers and rates from that state mean little there."], "doubts": ["Some of these results are doubtful; see the notes after them."], "notes_on_the_results": {"doubts": ["On PET-MAD 13 of 56 starts of AlH3(N(CH3)3)* broke up, so it may split where it reaches the slab, as most of those starts put it in a ready hole in the layer. Its state is only the lowest that stayed whole.", "In rev-vdW-DF2 2 of 5 starts of AlH3(N(CH3)3)* on the clean face didn't stay as they were. The lowest of those became AlH2(N(CH3)3)* + H*, 0.21 eV below the given state, which may be short-lived.", "On PET-MAD 14 of 112 starts of AlH3(N(CH3)3)* on the clean face broke up, so it may split as it lands. Its state is only the lowest that stayed whole."]}, "run_times": ["a search for a fragment's layers with the learned potential PET-MAD (247 atoms): 7,625 s on 16 vCPUs (AMD EPYC).", "anneals by molecular dynamics, and relaxations with a learned potential, and not DFT (187 atoms): 129 s on one shared H100.", "relaxations with a learned potential, and not DFT (187 atoms): 2 s on one shared H100.", "rev-vdW-DF2 relaxation of a slab in our DFT code, 5 runs (187 atoms): 319 to 645 s each on 16 vCPUs (AMD EPYC).", "rev-vdW-DF2 single point on a slab in our DFT code, with a search for lower electronic states, 3 runs (187 to 204 atoms): 88 to 236 s each on 16 vCPUs (AMD EPYC, Intel Xeon).", "a search for a fragment's poses with the learned potential PET-MAD (129 atoms): 1,600 s on 16 vCPUs (AMD EPYC).", "a search for a step's saddles with the learned potential PET-MAD, 2 runs (129 to 204 atoms): 1,816 to 5,602 s each on 16 vCPUs (Intel Xeon).", "a search for a fragment's poses among spectators with the learned potential PET-MAD (204 atoms): 5,031 s on 16 vCPUs (Intel Xeon).", "rev-vdW-DF2 search for a saddle and its ends in our DFT code, with the learned potential PET-MAD choosing the steps (204 atoms): 1,997 s on 16 vCPUs (AMD EPYC).", "r²SCAN+rVV10 single point on a slab in our DFT code, with a search for lower electronic states, 2 runs (187 to 204 atoms): 174 to 195 s each on 16 vCPUs (AMD EPYC).", "optB88-vdW single point on a slab in our DFT code, with a search for lower electronic states, 2 runs (187 to 204 atoms): 49 to 83 s each on 16 vCPUs (AMD EPYC).", "RPBE single point on a slab in our DFT code, with a search for lower electronic states, 2 runs (187 to 204 atoms): 34 to 51 s each on 16 vCPUs (AMD EPYC).", "rev-vdW-DF2 force constants of an adsorbate by finite differences in our DFT code, 3 runs (204 atoms): 1,015 to 3,050 s each on 16 vCPUs (AMD EPYC, Intel Xeon)."]}